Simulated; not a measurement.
{"formula": "Cd2GeSiP4", "space_group": "I-4", "property": "point defect", "of": {"defect": "C on P's site"}, "method": {"name": "HSE06 supercell at one k-point, with the atoms held where r²SCAN left them after a search in PBEsol, and corrected for its size", "program": "VASP 6.6.1, with our DFT code for the band gap and the permittivities, and pydefect 0.10.1 for the correction", "known_error": "Only two deep acceptors' levels were checked, which were 0.06 and 0.13 eV deeper than measured."}, "notes": ["Charges from +1 to −1 were calculated, in a supercell of 48 atoms whose images lie 10.5 Å apart. There, at one mean-value k-point, away from Γ, VASP relaxed eight defect structures with PBEsol, and then, with r²SCAN, the best at each charge that the defect held. A relaxation stops, often at its first step in the second functional, once it is predicted to gain under 4 meV more in the first or 8 meV in the second, and that gain is counted. One that runs out of steps may have up to 50 meV left. The size correction (after Kumagai and Oba) uses a static permittivity of 12.5 to 12.8 by axis.", "Only the nearest neighbours are listed, so longer bonds may be left out.", "The remaining notes are on the crystal's structure and ground state.", "The gap in r²SCAN is typically 20 to 30% too narrow, by our tests."], "caution": "Some of these results are doubtful; see the notes after them.", "structure": {"cell": {"a": 5.728, "c": 10.65}, "sites": [["Cd", "2a", 0, 0, 0], ["Cd", "2c", 0, 0.5, 0.25], ["Ge", "2b", 0, 0, 0.5], ["Si", "2d", 0, 0.5, 0.75], ["P", "8g", 0.2101, 0.2561, 0.628]], "relaxed_in": "r²SCAN", "starting_structure": "a calculated one from the Open Quantum Materials Database"}, "values": {"host_band_gap_eV": 2.08, "stable_charges": [0, -1], "transition_levels": [{"charges": "0/-1", "above_valence_band_eV": null, "below_conduction_band_eV": null}]}, "ground_state": {"method": "r²SCAN", "program": "our DFT code", "energy_above_hull_meV_per_atom": 0, "magnetic_order": "none"}, "notes_on_the_results": {"notes": ["VASP then ran HSE06 on three of the defect's structures and on the perfect cell, with the atoms held. Those are the states that were stable in r²SCAN or might become so, and the hybrid hasn't tested any other charge. The valence-band top is the perfect cell's highest level, moved by r²SCAN's step from its k-point to the true top, and the gap of 2.1 eV is HSE06's by our DFT code.", "A carrier that is widely spread in r²SCAN isn't shown to be localised in the hybrid. In so small a cell its exchange with itself and the size correction then make its level too deep, so that isn't settled. In our tests such acceptors came out 0.15 to 0.35 eV deeper than measured.", "As the Fermi level rises through the gap, the defect's charge goes from 0 to −1. (0/−1) isn't settled, and came out 0.10 eV above the valence-band top and 1.98 eV below the conduction-band bottom. No positive state was found to be stable in the gap (though the crossing (+1/0) lies only 0.26 eV inside the valence band).", "Counting from the valence-band top, the study from r²SCAN's energies, in the same gap, has (0/−1) shallow, about 0.032 eV from the valence-band top by a hydrogen-like model.", "At a charge of −1, it has 1 Si at 1.85 Å, 1 Ge at 1.97 Å and 2 Cd at 2.30 Å, where P had 1 Si at 2.26 Å, 1 Ge at 2.34 Å and 2 Cd at 2.57 Å. At a charge of 0, with one unpaired electron, it has 1 Si at 1.86 Å, 1 Ge at 1.97 Å and 2 Cd at 2.28 to 2.34 Å, where P had 1 Si at 2.26 Å, 1 Ge at 2.34 Å and 2 Cd at 2.57 Å."]}, "run_times": {"this_property": ["Our DFT code, r²SCAN single point (8 atoms, 4×4×4 k-mesh): 10 s on 4 vCPUs (AMD EPYC).", "Our DFT code, HSE06 single point with band energies (8 atoms, 4×4×4 k-mesh, bands at 1 k-point): 28 s on 16 vCPUs (AMD EPYC).", "Our DFT code, r²SCAN single point with band energies (8 atoms, 5×5×5 k-mesh, bands at 4 k-points): 7 s on 4 vCPUs (AMD EPYC).", "Our DFT code, r²SCAN DFPT Γ-point phonons, permittivity and Born charges with their ground state (8 atoms, 5×5×5 k-mesh, further k-points of its own for the field's response): 30 s on 16 vCPUs (AMD EPYC).", "pydefect, finite-size charge corrections, 11 runs: 2 to 3 s each on 4 vCPUs (Intel Xeon), summing to 24 s.", "Its runs, timed or not, include those on the perfect crystal, and the semilocal search for the defect's structures."]}}